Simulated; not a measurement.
{"formula": "P3N5", "space_group": "C2/c", "property": "lattice thermal conductivity", "of": {"temperature_K": 300}, "method": {"name": "the phonons' Boltzmann equation with three-phonon, four-phonon and isotope scattering, and wave-like tunnelling between branches, on forces from r²SCAN", "program": "The DFT code, phono3py 4.13 and FourPhonon 1.3, with our own scripts for the force constants", "known_error": "In our test of r²SCAN near 300 K on 44 crystals that are bonded in three dimensions, it lay typically 13% above single crystals' measured values and 50% above polycrystals', and one in ten was off by a factor of 2."}, "notes": ["The conductivity is a mean over directions, for the perfect lattice as it is at 0 K, whether or not that survives to this temperature.", "The force constants were fitted to the forces in 86 randomly displaced supercells, with Born charges found by perturbation theory with r²SCAN.", "The strongest bonds set the cubic forces' share, which says little of a loosely held atom.", "The carriers' medians are weighted by the heat that each mode carries, and that of the free path needn't be the product of the other two. These medians follow whichever modes still carry the heat, so more scattering can raise them.", "Branches are counted from the lowest at each wavevector.", "The phonons' mesh has 450 wavevectors, and a listed mode's share of the heat is that of all its equivalent wavevectors together. The modes nearest Γ also stand for the longer waves that the mesh misses, so their shares, and those of the lowest frequencies, depend on the mesh. The four-phonon rates are sampled at random, so the lifetime and share of a mode that is scattered mostly that way can be far off.", "Tunnelling between branches is in the conductivity, and is left out of the shares of the heat and of the medians.", "The grains' walls are taken to scatter every phonon. The values by axis within one grain have the bulk crystal's tunnelling.", "An element's sites are numbered in the order in which the structure lists them.", "Wavevectors q are in the reciprocal axes of the conventional cell.", "The remaining notes are on the crystal's structure and ground state.", "A measured crystal that otherwise matches it is reported with a distortion to a lower symmetry, which the calculated one lacks.", "The gap in r²SCAN is typically 20 to 30% too narrow, by our tests."], "values": {"conductivity_W_per_m_K": 9.9, "conductivity_by_axis_W_per_m_K": {"a": 13, "b": 7.9, "c": 12}, "principal_conductivities_W_per_m_K": [7.9, 8.0, 14], "isotopically_pure_conductivity_W_per_m_K": 9.9, "conductivity_in_100_nm_grains_W_per_m_K": 7.6, "conductivity_by_axis_within_one_100_nm_grain_W_per_m_K": {"a": 9.9, "b": 6.4, "c": 8.6}, "frequency_below_which_heat_is_carried_in_100_nm_grains_cm-1": {"50%": 191, "90%": 457}, "percent_of_heat_by_the_lowest_three_branches_in_100_nm_grains": 33, "lattice_thermal_diffusivity_mm2_per_s": 5.4, "isochoric_heat_capacity_MJ_per_m3_K": 1.82, "heat_carriers": {"median_free_path_nm": 10, "median_speed_km_per_s": 4.6, "median_lifetime_ps": 2.5, "percent_of_heat_capacity_that_carries_half_the_heat": 4.9}, "frequency_below_which_heat_is_carried_cm-1": {"50%": 150, "90%": 407}, "percent_of_heat_by_frequency_cm-1": {"0 to 100": 36, "100 to 200": 25, "200 to 300": 20, "300 to 400": 8, "400 to 500": 3, "500 to 600": 2, "over 600": 4}, "percent_of_heat_by_branch": {"1": 13, "2": 25, "3": 7, "4": 9, "5": 4, "6": 4, "7 to 48": 38}, "modes_that_carry_the_most_heat": [{"branch": 2, "at": "q = (0, 0, 1/5)", "equivalent_wavevectors": 2, "frequency_cm-1": 52, "speed_km_per_s": 6.3, "lifetime_ps": 59, "percent_of_heat": 4.4}, {"branch": 2, "at": "q = (1/5, 1/9, 0)", "equivalent_wavevectors": 4, "frequency_cm-1": 71, "speed_km_per_s": 6.3, "lifetime_ps": 30, "percent_of_heat": 3.8}, {"branch": 2, "at": "q = (1/5, 0, −1/5)", "equivalent_wavevectors": 2, "frequency_cm-1": 64, "speed_km_per_s": 6.4, "lifetime_ps": 39, "percent_of_heat": 3.3}, {"branch": 2, "at": "q = (1/5, 1/9, −1/5)", "equivalent_wavevectors": 4, "frequency_cm-1": 65, "speed_km_per_s": 5.7, "lifetime_ps": 25, "percent_of_heat": 2.6}, {"branch": 1, "at": "q = (1/5, 1/9, 0)", "equivalent_wavevectors": 4, "frequency_cm-1": 53, "speed_km_per_s": 5.0, "lifetime_ps": 20, "percent_of_heat": 1.6}, {"branch": 2, "at": "q = (0, 1/9, 1/5)", "equivalent_wavevectors": 4, "frequency_cm-1": 64, "speed_km_per_s": 5.9, "lifetime_ps": 15, "percent_of_heat": 1.6}, {"branch": 2, "at": "q = (0, 1/9, 0)", "equivalent_wavevectors": 2, "frequency_cm-1": 44, "speed_km_per_s": 6.1, "lifetime_ps": 31, "percent_of_heat": 1.6}, {"branch": 1, "at": "q = (0, 0, 1/5)", "equivalent_wavevectors": 2, "frequency_cm-1": 50, "speed_km_per_s": 6.6, "lifetime_ps": 19, "percent_of_heat": 1.6}], "heat_capacity_weighted_anharmonic_linewidth_percent_of_frequency": 1.5, "cubic_forces_at_classical_thermal_displacements_percent_of_harmonic": 11, "four_phonon_percent_of_heat_carrying_phonons_scattering": 26, "tunnelling_percent_of_conductivity": 6}, "structure": {"cell": {"a": 8.132, "b": 5.863, "c": 9.182, "beta": 115.73}, "sites": [["P", "4e", 0, 0.4825, 0.25], ["P", "8f", 0.134, 0.204, 0.0551], ["N", "4a", 0, 0, 0], ["N", "8f", 0.1315, 0.3612, 0.1914], ["N", "8f", 0.1448, 0.3554, 0.9001]], "relaxed_in": "r²SCAN", "starting_structure": "a calculated one from the Materials Project"}, "ground_state": {"method": "r²SCAN", "program": "dft", "energy_above_hull_meV_per_atom": 0, "magnetic_order": "none"}, "notes_on_the_results": {"notes": ["The direction of the lowest principal value lies along b.", "The conductivity would be 49% higher without four-phonon scattering, and unchanged in the relaxation-time approximation.", "Our own correction for the longest sound waves, which phono3py's mesh samples poorly, gives 10% of the conductivity.", "Tunnelling isn't calculated again for the mean values without four-phonon scattering, with one isotope of each element and in grains, but is held at 0.55 W/(m K).", "By the fitted force constants, the lowest optical mode at Γ is 62 cm⁻¹, with 95% of its kinetic energy on N (45% on N1 and 31% on N2); and the lowest mode of the waves that double the cell, at q = (1/2, 1/2, 0), is 51 cm⁻¹, with 68% of its kinetic energy on N (35% on N2 and 27% on N1) and 32% on P (27% on P2).", "A separate calculation of its harmonic spectrum, by frozen waves, found no imaginary mode at its own wavevectors."]}, "run_times": {"this_property": ["Drawing of randomly displaced supercells: 3 s on 4 vCPUs (Intel Xeon).", "r²SCAN single point, 68 runs: from 6 s (80 atoms, 4 k-points) to 16 s (80 atoms, 6 k-points) on 16 vCPUs, summing to 11 min.", "r²SCAN single point, 22 runs: from 12 s (48 atoms, 6 k-points) to 17 s (48 atoms, 2×2×2 k-mesh) on 4 vCPUs (AMD EPYC), summing to 5.1 min.", "r²SCAN DFPT permittivity and Born charges with their ground state (16 atoms, 50 k-points, further k-points of its own for the field's response): 13 s on 16 vCPUs (AMD EPYC).", "phono3py and FourPhonon, phonon Boltzmann transport with three-phonon scattering and randomly sampled four-phonon processes, after a fit of force constants to given forces (16 atoms, 450 three-phonon q-points): 8.4 min on 16 vCPUs (AMD EPYC).", "Together these used 5.5 vCPU-hours."]}}